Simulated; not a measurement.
{"formula": "Mg5FeRh6", "space_group": "Immm", "property": "altermagnetism and spin splitting", "method": {"name": "r²SCAN", "program": "dft", "known_error": "Its classing of a given order agreed with a second analysis for all 137 antiferromagnets in our tests, so it is as sure as the calculated order and structure."}, "notes": ["In the calculated order, spins are parallel out to 4.34 Å, and opposed in all of the Fe–Fe pairs at 6.14 Å and in 2/3 at 7.52 Å. The real crystal's pattern can be another.", "The remaining notes are on the crystal's structure and ground state.", "r²SCAN puts the magnetic metals Cr, Fe and Co too low in energy beside many of their compounds, so one that has been made can seem unstable, most of all where that element is among its competing phases.", "r²SCAN can give a metal moments that are too large, or that the real one lacks, and can choose the wrong order."], "structure": {"cell": {"a": 4.336, "b": 6.141, "c": 13.02}, "sites": [["Mg", "2a", 0, 0, 0], ["Mg", "4i", 0, 0, 0.3302], ["Mg", "4j", 0.5, 0, 0.166], ["Fe", "2d", 0.5, 0, 0.5], ["Rh", "4h", 0, 0.2381, 0.5], ["Rh", "8l", 0, 0.256, 0.1621]], "relaxed_in": "r²SCAN", "starting_structure": "a calculated one from the Alexandria database"}, "values": {"is_altermagnet": false, "largest_spin_moment_within_a_sphere_μB": 3.45}, "ground_state": {"method": "r²SCAN", "program": "dft", "energy_above_hull_meV_per_atom": 4, "magnetic_order": "antiferromagnetic"}, "notes_on_the_results": {"notes": ["It isn't an altermagnet, since a translation takes one spin's atoms to the other's, which makes the two spins' bands the same at every k-point. None of the orders that were searched is one."]}}